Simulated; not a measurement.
{"formula": "Sr4PdPt3", "space_group": "Pmm2", "property": "orbital make-up of the electronic states", "method": {"name": "r²SCAN, with Löwdin's projections of the states", "program": "our DFT code", "known_error": "In our tests on 61 crystals, our DFT code and VASP agreed within 0.05 eV on a centre and 1 point on a share nine times in ten, but another choice of orbitals often changes a share by 10 to 60% of itself, and typically moves a centre by 0.1 eV, or by 0.3 for an early metal's d and 0.7 for a metal's p."}, "notes": ["Our DFT code projects the states on free atoms' orbitals, made orthogonal by Löwdin's method, and our own script averages over energy, so counts and shares are approximate.", "A shell's centre is the mean energy of the middle 80% of its filled states, over all its element's atoms, and its marks are the means around their 10% and 90% points. Its count includes its share of the bonds, so a formally empty shell has one too.", "Energies are from the Fermi level, and states are counted down to −12 eV. A shell may have gaps between its marks, so its centre is a mean and needn't be a level. Weight in a distant band can pull a mark far out, and the centre too.", "Densities of states are of both spins, and are converged to about 5%, except beside narrow peaks and in dips. Those at the Fermi level are averaged over about 0.1 eV, so beside a steep edge they take in its tail.", "The rest of the states lies in shells that aren't named, such as most elements' outer s, or in no orbital, as between the atoms. Most metals' empty p shells aren't projected on, so their neighbours' counts and shares take in part of that weight.", "The empty d shell of Sr is projected on for the shares, and not for the counts.", "The d shell of Sr is wide enough to take in part of the neighbours' states, so its weight at the Fermi level can be too high.", "These states are calculated without spin–orbit coupling, which would split Pt 5d."], "values": {"filled_shells": {"Pd 4d": {"electrons_per_atom": 9.7, "centre_eV": -2.19, "lower_mark_eV": -3.2, "upper_mark_eV": -1.1}, "Pt 5d": {"electrons_per_atom": 9.5, "centre_eV": -2.17, "lower_mark_eV": -3.2, "upper_mark_eV": -0.9}}, "states_at_the_fermi_level_per_eV_per_atom": 0.15, "mean_states_per_eV_per_atom_in_ranges_from_the_fermi_level": {"−1.5 to 0 eV": 1.13, "−0.3 to 0 eV": 0.51, "0 to 0.3 eV": 0.091, "0 to 1.5 eV": 0.31}, "shares_at_the_fermi_level_percent": {"Sr 4d": 34, "Pt 5d": 25, "Pd 4d": 7, "the rest": 34}, "states_at_the_fermi_level_per_eV_per_atom_of_its_element": {"Sr 4d": 0.1, "Pd 4d": 0.08, "Pt 5d": 0.1}}, "structure": {"cell": {"a": 4.232, "b": 4.505, "c": 11.138}, "sites": [["Sr", "1a", 0, 0, 0], ["Sr", "1b", 0, 0.5, 0.2772], ["Sr", "1c", 0.5, 0, 0.4934], ["Sr", "1d", 0.5, 0.5, 0.7776], ["Pd", "1a", 0, 0, 0.7066], ["Pt", "1b", 0, 0.5, 0.566], ["Pt", "1c", 0.5, 0, 0.2096], ["Pt", "1d", 0.5, 0.5, 0.0647]], "relaxed_in": "r²SCAN", "starting_structure": "a calculated one from the Alexandria database"}, "ground_state": {"method": "r²SCAN", "program": "our DFT code", "energy_above_hull_meV_per_atom": 21, "magnetic_order": "none"}, "notes_on_the_results": {"notes": ["Within 1.5 eV of the Fermi level the density of states, per eV and atom and averaged over about 0.1 eV, is highest (2.30) at −1.40 eV. Within 1.5 eV of the Fermi level it is lowest (0.075) at +0.10 eV."]}, "run_times": {"this_property": ["Our DFT code, r²SCAN single point with density of states, 2 runs (8 atoms, 288 k-points, 1,440-point k-mesh for the density of states): 49 to 52 s each on 16 vCPUs (AMD EPYC).", "Of these, the runs added for the analysis of the shells (methods run: r²SCAN) used 14 vCPU-minutes.", "Of these, the runs added for the analysis of the Fermi level (methods run: r²SCAN) used 13 vCPU-minutes.", "A calculation may also rest on runs that weren't added for it."]}}